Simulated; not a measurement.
{"material": "amorphous Sc₀.₇Si₀.₃O₁.₆₅ on InGaAs₂", "family": "amorphous insulators on silicon, germanium and other cubic channels", "design": {"channel": "InGaAs2", "host": "Sc", "guest": "Si", "share": 0.3, "nitrogen": 0}, "what": "one periodic stack of amorphous Sc₀.₇Si₀.₃O₁.₆₅ and InGaAs₂(001), with two interfaces", "formula": "Ga24In24Sc40As40O106Si17", "method": "A stack is periodic, with two abrupt interfaces on InGaAs₂(001), and has no native oxide, interlayer, hydrogen or fixed charge. Both of the channel's faces end in Ga and In. The insulator has just enough extra anions to take the electrons of the faces' cut bonds. The channel is an unstrained, ordered cell of eight atoms, and not a random alloy. The insulator was melted and quenched between the faces by the learned potential PET-MAD, with every mass set to 25 u, under restraints that keep the channel whole, its back bonds free of anions, the anions apart and the film unpolarised. Then r²SCAN relaxed it for up to about eight steps at one k-point, with the channel's inner planes held, and lined up the two sides by the potentials at their atoms. The insulator's edges are medians over 6 cells of the glass alone, which PET-MAD quenched and r²SCAN relaxed. They are from PBE0 with 1/ε∞ of exact exchange, in one snapshot of PET-MAD's zero-point and 300 K vibrations. The channel's edges are HSE06's at r²SCAN's lattice, with the valence edge raised as spin–orbit coupling raises r²SCAN's. The code is our DFT code, but for the channel's lattice and spin–orbit shift and the glass's ε∞, which are VASP's.", "check_against_measurements": {"summary": "This method failed its check, against internal photoemission from one group on 12 channels and photoemission from seven groups on silicon. Between channels, a change in the insulator's conduction edge over the channel's valence edge was 0.68 eV off (root mean square), where 0.5 was allowed and predicting no change gives 0.70. A change of insulator was 0.69 eV off for electrons, against 0.64, and 0.87 for holes, against 0.92. Without silica, both were about twice as far off as predicting no change. Against internal photoemission, the conduction edges of insulators other than silica lay 0.5 eV too low on silicon, on average, and 0.5 eV too high on germanium. Barriers for holes were 0.7 eV too high on average, and Al₂O₃'s and HfO₂'s on silicon 0.9 to 2.3 eV too high. Nine of the alloy channels weren't compared, SiGe among them. The channel's gap, which the barrier for electrons subtracts, is unchecked, as are the density, the permittivity and the bonds.", "properties": {}}, "caveats": ["The potential feels no long-range field, and it sets where the ions near the interface end up, and so the interface's dipole. Melting eight pairs again in r²SCAN moved their mean barriers by up to 0.7 eV, and the standard errors leave that out.", "A stack has a gap if r²SCAN gives it over 0.3 eV at its one k-point. The others are averaged in, and the mean is unsound if they are the majority.", "By our own rule, a cell is partly crystallised if its cations' strongest Bragg peak is over half a perfect crystal's. Glassy ones have 0.15 to 0.4 of it, and some lie between.", "The hybrid's gaps of these glasses can miss those of real films by about 2 eV either way. Silica's is 9.9 eV against a measured 8.9 (Afanas'ev and Stesmans, 2000)."], "this_stack": {"electron_barrier_ev": 3.071, "hole_barrier_ev": 3.25, "r2scan_gap_at_one_k_point_ev": 1.36}, "mean_of_all_stacks": {"electron_barrier_ev": 3.432, "hole_barrier_ev": 2.887, "percent_with_a_gap": 100.0}, "partly_crystallised": false, "strongest_bragg_peak_of_the_cations": 0.256, "mean_atom_of_the_channel_faces": {"bonds_to_insulator_anions": 2.125, "bonds_to_insulator_cations": 0.125, "bonds_along_the_face": 0.0, "share_with_under_four_bonds": 0.0}, "largest_force_left_ev_angstrom": 0.101, "quench_ps": 13.8, "structure_from_learned_potential": {"lattice_angstrom": [[11.782, 0.0, 0.0], [0.0, 11.782, 0.0], [0.0, 0.0, 32.682]], "sites_fractional": [["Ga", 0.9921, 0.0122, 0.4426], ["In", 0.2152, 0.2172, 0.4587], ["Ga", 0.0437, 0.5235, 0.4609], ["In", 0.2387, 0.7539, 0.4586], ["Ga", 0.5175, 0.0106, 0.4478], ["In", 0.7235, 0.2226, 0.4761], ["Ga", 0.5253, 0.5008, 0.4313], ["In", 0.7926, 0.7917, 0.436], ["As", 0.116, 0.373, 0.4122], ["As", 0.3843, 0.1341, 0.4098], ["As", 0.1218, 0.8804, 0.4069], ["As", 0.3825, 0.6392, 0.4043], ["As", 0.6414, 0.353, 0.4055], ["As", 0.874, 0.1499, 0.4083], ["As", 0.6143, 0.8782, 0.3997], ["As", 0.9081, 0.6238, 0.4093], ["Ga", 0.9988, 0.2562, 0.3624], ["In", 0.2593, 0.0061, 0.3613], ["Ga", 0.0071, 0.7501, 0.3604], ["In", 0.2493, 0.4998, 0.3633], ["Ga", 0.5031, 0.2524, 0.3609], ["In", 0.7558, 0.0123, 0.3609], ["Ga", 0.5001, 0.7514, 0.3585], ["In", 0.7599, 0.5029, 0.3625], ["As", 0.1151, 0.125, 0.3154], ["As", 0.385, 0.375, 0.3154], ["As", 0.1151, 0.625, 0.3154], ["As", 0.385, 0.875, 0.3154], ["As", 0.6151, 0.125, 0.3154], ["As", 0.885, 0.375, 0.3154], ["As", 0.6151, 0.625, 0.3154], ["As", 0.885, 0.875, 0.3154], ["Ga", 0.0, 0.0, 0.2704], ["In", 0.25, 0.25, 0.2704], ["Ga", 0.0, 0.5, 0.2704], ["In", 0.25, 0.75, 0.2704], ["Ga", 0.5, 0.0, 0.2704], ["In", 0.75, 0.25, 0.2704], ["Ga", 0.5, 0.5, 0.2704], ["In", 0.75, 0.75, 0.2704], ["As", 0.1151, 0.375, 0.2253], ["As", 0.385, 0.125, 0.2253], ["As", 0.1151, 0.875, 0.2253], ["As", 0.385, 0.625, 0.2253], ["As", 0.6151, 0.375, 0.2253], ["As", 0.885, 0.125, 0.2253], ["As", 0.6151, 0.875, 0.2253], ["As", 0.885, 0.625, 0.2253], ["Ga", 0.0, 0.25, 0.1802], ["In", 0.25, 0.0, 0.1802], ["Ga", 0.0, 0.75, 0.1802], ["In", 0.25, 0.5, 0.1802], ["Ga", 0.5, 0.25, 0.1802], ["In", 0.75, 0.0, 0.1802], ["Ga", 0.5, 0.75, 0.1802], ["In", 0.75, 0.5, 0.1802], ["As", 0.1151, 0.125, 0.1352], ["As", 0.385, 0.375, 0.1352], ["As", 0.1151, 0.625, 0.1352], ["As", 0.385, 0.875, 0.1352], ["As", 0.6151, 0.125, 0.1352], ["As", 0.885, 0.375, 0.1352], ["As", 0.6151, 0.625, 0.1352], ["As", 0.885, 0.875, 0.1352], ["Ga", 0.9991, 0.0015, 0.0931], ["In", 0.2537, 0.2532, 0.0864], ["Ga", 0.9996, 0.4989, 0.0888], ["In", 0.2576, 0.7446, 0.0877], ["Ga", 0.4978, 0.0016, 0.0892], ["In", 0.7479, 0.2567, 0.0895], ["Ga", 0.4902, 0.5048, 0.0877], ["In", 0.7371, 0.7649, 0.0911], ["As", 0.1176, 0.377, 0.0377], ["As", 0.4005, 0.1322, 0.0407], ["As", 0.1218, 0.8875, 0.0487], ["As", 0.3949, 0.6353, 0.0345], ["As", 0.6074, 0.38, 0.0445], ["As", 0.8897, 0.1248, 0.0487], ["As", 0.5984, 0.8729, 0.0408], ["As", 0.8793, 0.6388, 0.0513], ["Ga", 0.0278, 0.2131, 0.0008], ["In", 0.258, 0.0054, 0.0012], ["Ga", 0.0055, 0.7561, 0.011], ["In", 0.229, 0.5373, 0.9932], ["Ga", 0.5339, 0.2434, 0.9922], ["In", 0.727, 0.0216, 0.0076], ["Ga", 0.5285, 0.7517, 0.9732], ["In", 0.7278, 0.5324, 0.0087], ["O", 0.5745, 0.6466, 0.5353], ["O", 0.9595, 0.2183, 0.9494], ["O", 0.1302, 0.1139, 0.5788], ["O", 0.9353, 0.2896, 0.7547], ["O", 0.9663, 0.4322, 0.6001], ["O", 0.8044, 0.6277, 0.845], ["Si", 0.3218, 0.2623, 0.6695], ["O", 0.4682, 0.2619, 0.6721], ["O", 0.8117, 0.8549, 0.8978], ["O", 0.7883, 0.5915, 0.5045], ["O", 0.421, 0.0326, 0.5805], ["Sc", 0.8439, 0.9672, 0.8484], ["Sc", 0.3355, 0.0805, 0.7513], ["O", 0.6955, 0.1563, 0.7891], ["O", 0.6186, 0.9938, 0.5514], ["Sc", 0.0794, 0.1211, 0.9161], ["Sc", 0.9998, 0.1391, 0.6354], ["Sc", 0.0922, 0.7423, 0.6181], ["Sc", 0.1901, 0.2789, 0.825], ["Sc", 0.7535, 0.0973, 0.583], ["Si", 0.384, 0.8605, 0.6894], ["O", 0.4251, 0.0407, 0.8036], ["Sc", 0.7591, 0.0609, 0.6757], ["Si", 0.2674, 0.5277, 0.8819], ["O", 0.0106, 0.5049, 0.5148], ["Si", 0.6721, 0.6579, 0.4996], ["O", 0.6707, 0.2592, 0.5868], ["Sc", 0.9522, 0.435, 0.788], ["O", 0.8371, 0.3667, 0.5404], ["Sc", 0.5005, 0.6196, 0.8673], ["Sc", 0.1114, 0.434, 0.6425], ["O", 0.5751, 0.5843, 0.8116], ["Si", 0.0412, 0.3865, 0.8797], ["O", 0.6334, 0.5559, 0.8933], ["O", 0.2144, 0.5701, 0.925], ["O", 0.3433, 0.889, 0.9652], ["O", 0.0668, 0.2798, 0.6667], ["Sc", 0.5719, 0.9202, 0.8872], ["O", 0.6946, 0.6568, 0.7438], ["O", 0.9617, 0.811, 0.9574], ["Si", 0.3182, 0.7667, 0.5717], ["O", 0.9922, 0.0147, 0.8218], ["O", 0.8011, 0.3789, 0.9102], ["O", 0.4999, 0.1353, 0.7369], ["O", 0.8, 0.9124, 0.7017], ["O", 0.4465, 0.793, 0.5867], ["O", 0.3613, 0.5064, 0.5428], ["Si", 0.3365, 0.8267, 0.9213], ["Si", 0.5545, 0.2415, 0.7115], ["O", 0.7015, 0.4896, 0.5796], ["O", 0.1005, 0.0079, 0.6516], ["O", 0.5936, 0.6206, 0.4604], ["O", 0.0841, 0.097, 0.4796], ["Sc", 0.363, 0.0687, 0.859], ["Si", 0.9183, 0.6976, 0.8307], ["O", 0.367, 0.9438, 0.6501], ["O", 0.9138, 0.209, 0.5869], ["O", 0.1812, 0.921, 0.8069], ["O", 0.6241, 0.8636, 0.7645], ["Sc", 0.1651, 0.5821, 0.7961], ["O", 0.7991, 0.1265, 0.8811], ["O", 0.8258, 0.1172, 0.521], ["O", 0.2836, 0.3921, 0.6599], ["O", 0.0592, 0.0102, 0.741], ["O", 0.2859, 0.2657, 0.5137], ["O", 0.0145, 0.7381, 0.8647], ["O", 0.1752, 0.6012, 0.4789], ["O", 0.6168, 0.328, 0.8587], ["O", 0.821, 0.9151, 0.5654], ["Sc", 0.6196, 0.6404, 0.5953], ["O", 0.5998, 0.7641, 0.8609], ["Si", 0.815, 0.8187, 0.602], ["Sc", 0.0684, 0.6803, 0.9243], ["O", 0.465, 0.2951, 0.9471], ["Si", 0.1836, 0.6917, 0.6974], ["Sc", 0.3642, 0.4933, 0.6068], ["O", 0.201, 0.045, 0.8829], ["O", 0.1409, 0.1191, 0.9739], ["O", 0.0967, 0.6542, 0.9833], ["O", 0.1688, 0.1411, 0.7868], ["O", 0.4136, 0.3313, 0.5843], ["O", 0.5024, 0.5639, 0.6241], ["Sc", 0.9852, 0.9255, 0.6879], ["Si", 0.493, 0.0412, 0.5368], ["O", 0.7009, 0.7928, 0.4928], ["O", 0.3339, 0.2445, 0.8516], ["O", 0.1285, 0.4141, 0.7881], ["O", 0.9903, 0.9732, 0.9019], ["Sc", 0.4652, 0.3093, 0.8891], ["O", 0.3178, 0.7425, 0.5204], ["O", 0.77, 0.4257, 0.7872], ["O", 0.6699, 0.9808, 0.8372], ["Sc", 0.1224, 0.9012, 0.8636], ["O", 0.3934, 0.4737, 0.8845], ["Si", 0.0956, 0.0159, 0.7885], ["Sc", 0.2269, 0.2646, 0.5706], ["Sc", 0.0078, 0.1252, 0.5344], ["O", 0.2697, 0.2027, 0.7105], ["O", 0.6197, 0.0694, 0.631], ["O", 0.075, 0.2537, 0.8737], ["Sc", 0.753, 0.9529, 0.5095], ["O", 0.3031, 0.1835, 0.6282], ["Sc", 0.4299, 0.6045, 0.5035], ["Sc", 0.6345, 0.51, 0.7632], ["O", 0.869, 0.6, 0.9276], ["O", 0.4215, 0.7144, 0.9255], ["O", 0.4369, 0.4509, 0.4735], ["O", 0.6522, 0.6507, 0.9699], ["O", 0.0153, 0.4419, 0.9237], ["Sc", 0.5818, 0.0192, 0.7807], ["O", 0.2028, 0.8014, 0.908], ["O", 0.3971, 0.9065, 0.8856], ["O", 0.2628, 0.6505, 0.5915], ["Sc", 0.4414, 0.3426, 0.5218], ["O", 0.9408, 0.4164, 0.8477], ["Sc", 0.2407, 0.0127, 0.6153], ["Sc", 0.7996, 0.2054, 0.935], ["Sc", 0.8825, 0.5625, 0.5548], ["Sc", 0.6814, 0.7414, 0.8049], ["O", 0.4429, 0.9785, 0.4967], ["Sc", 0.6602, 0.1633, 0.8504], ["O", 0.7991, 0.6912, 0.583], ["O", 0.6687, 0.1695, 0.9756], ["O", 0.925, 0.1172, 0.6934], ["O", 0.1393, 0.6003, 0.6618], ["O", 0.8358, 0.009, 0.9577], ["O", 0.3519, 0.9312, 0.7298], ["O", 0.9328, 0.8204, 0.6297], ["O", 0.5018, 0.1784, 0.5346], ["Si", 0.8963, 0.9107, 0.9321], ["Si", 0.7029, 0.3683, 0.5574], ["O", 0.054, 0.289, 0.5382], ["Si", 0.9494, 0.3319, 0.5673], ["O", 0.0913, 0.7918, 0.6885], ["O", 0.5849, 0.3567, 0.7377], ["O", 0.6342, 0.3502, 0.5141], ["O", 0.19, 0.6381, 0.7424], ["O", 0.8528, 0.8105, 0.812], ["Si", 0.8808, 0.4648, 0.938], ["Sc", 0.7623, 0.2714, 0.7545], ["O", 0.613, 0.849, 0.939], ["Sc", 0.7344, 0.4577, 0.8587], ["O", 0.6538, 0.0623, 0.4687], ["O", 0.5182, 0.1135, 0.8815], ["O", 0.0383, 0.6505, 0.5733], ["O", 0.8524, 0.0454, 0.6278], ["O", 0.1882, 0.4254, 0.5877], ["Sc", 0.529, 0.9165, 0.6192], ["Sc", 0.6726, 0.8018, 0.7098], ["O", 0.991, 0.6137, 0.7989], ["O", 0.8552, 0.4287, 0.9839], ["O", 0.2175, 0.8566, 0.5867], ["O", 0.8848, 0.9201, 0.4678], ["Sc", 0.1612, 0.5596, 0.5443], ["O", 0.275, 0.6173, 0.844], ["O", 0.309, 0.7441, 0.6855], ["Sc", 0.0514, 0.1949, 0.7222], ["O", 0.521, 0.8361, 0.683], ["Sc", 0.72, 0.6976, 0.9131], ["Sc", 0.5018, 0.1941, 0.6028], ["O", 0.6879, 0.8206, 0.6262], ["O", 0.1671, 0.4379, 0.8655], ["O", 0.6867, 0.2051, 0.7012]]}, "structure_after_r2scan": {"lattice_angstrom": [[11.782, 0.0, 0.0], [0.0, 11.782, 0.0], [0.0, 0.0, 32.682]], "sites_fractional": [["Ga", 0.9885, 0.0002, 0.4418], ["In", 0.2075, 0.2043, 0.4585], ["Ga", 0.0352, 0.5117, 0.4608], ["In", 0.2372, 0.7371, 0.4588], ["Ga", 0.5128, 0.0024, 0.4475], ["In", 0.7226, 0.2123, 0.4756], ["Ga", 0.5154, 0.4914, 0.4317], ["In", 0.7887, 0.7798, 0.4362], ["As", 0.1118, 0.3639, 0.412], ["As", 0.382, 0.1307, 0.4103], ["As", 0.1217, 0.87, 0.4075], ["As", 0.379, 0.6322, 0.4036], ["As", 0.6369, 0.3475, 0.4065], ["As", 0.8725, 0.1429, 0.4087], ["As", 0.6124, 0.8702, 0.4005], ["As", 0.9065, 0.6164, 0.4083], ["Ga", 0.9954, 0.2514, 0.3621], ["In", 0.2559, 0.0023, 0.3621], ["Ga", 0.0048, 0.7471, 0.3604], ["In", 0.2437, 0.4934, 0.3633], ["Ga", 0.5006, 0.2496, 0.361], ["In", 0.7509, 0.0074, 0.3614], ["Ga", 0.4969, 0.748, 0.3582], ["In", 0.7546, 0.4975, 0.3631], ["As", 0.1151, 0.125, 0.3154], ["As", 0.385, 0.375, 0.3154], ["As", 0.1151, 0.625, 0.3154], ["As", 0.385, 0.875, 0.3154], ["As", 0.6151, 0.125, 0.3154], ["As", 0.885, 0.375, 0.3154], ["As", 0.6151, 0.625, 0.3154], ["As", 0.885, 0.875, 0.3154], ["Ga", 0.0, 0.0, 0.2704], ["In", 0.25, 0.25, 0.2704], ["Ga", 0.0, 0.5, 0.2704], ["In", 0.25, 0.75, 0.2704], ["Ga", 0.5, 0.0, 0.2704], ["In", 0.75, 0.25, 0.2704], ["Ga", 0.5, 0.5, 0.2704], ["In", 0.75, 0.75, 0.2704], ["As", 0.1151, 0.375, 0.2253], ["As", 0.385, 0.125, 0.2253], ["As", 0.1151, 0.875, 0.2253], ["As", 0.385, 0.625, 0.2253], ["As", 0.6151, 0.375, 0.2253], ["As", 0.885, 0.125, 0.2253], ["As", 0.6151, 0.875, 0.2253], ["As", 0.885, 0.625, 0.2253], ["Ga", 0.0, 0.25, 0.1802], ["In", 0.25, 0.0, 0.1802], ["Ga", 0.0, 0.75, 0.1802], ["In", 0.25, 0.5, 0.1802], ["Ga", 0.5, 0.25, 0.1802], ["In", 0.75, 0.0, 0.1802], ["Ga", 0.5, 0.75, 0.1802], ["In", 0.75, 0.5, 0.1802], ["As", 0.1151, 0.125, 0.1352], ["As", 0.385, 0.375, 0.1352], ["As", 0.1151, 0.625, 0.1352], ["As", 0.385, 0.875, 0.1352], ["As", 0.6151, 0.125, 0.1352], ["As", 0.885, 0.375, 0.1352], ["As", 0.6151, 0.625, 0.1352], ["As", 0.885, 0.875, 0.1352], ["Ga", 0.9982, 0.0012, 0.093], ["In", 0.2516, 0.2532, 0.0862], ["Ga", 0.9997, 0.4969, 0.0887], ["In", 0.2555, 0.7466, 0.0874], ["Ga", 0.4984, 0.9992, 0.0892], ["In", 0.7469, 0.2569, 0.0897], ["Ga", 0.4907, 0.5043, 0.0877], ["In", 0.7369, 0.7646, 0.0914], ["As", 0.1122, 0.3715, 0.0367], ["As", 0.3944, 0.126, 0.0412], ["As", 0.1144, 0.8831, 0.0479], ["As", 0.3891, 0.6313, 0.0336], ["As", 0.6009, 0.3733, 0.0449], ["As", 0.8862, 0.1228, 0.0489], ["As", 0.5935, 0.8664, 0.0415], ["As", 0.8753, 0.6327, 0.052], ["Ga", 0.02, 0.2069, 0.9993], ["In", 0.2512, 0.9997, 0.001], ["Ga", 0.9986, 0.7487, 0.0109], ["In", 0.2222, 0.5301, 0.9922], ["Ga", 0.5253, 0.2349, 0.9929], ["In", 0.7227, 0.0168, 0.0101], ["Ga", 0.5127, 0.7319, 0.9744], ["In", 0.7252, 0.5234, 0.0101], ["O", 0.5731, 0.6321, 0.5369], ["O", 0.9472, 0.2041, 0.9487], ["O", 0.1221, 0.0925, 0.5785], ["O", 0.9194, 0.2716, 0.7549], ["O", 0.9583, 0.4115, 0.5995], ["O", 0.7887, 0.6085, 0.8456], ["Si", 0.3103, 0.24, 0.6695], ["O", 0.4564, 0.2388, 0.6722], ["O", 0.7948, 0.8407, 0.8988], ["O", 0.7814, 0.5714, 0.5036], ["O", 0.4145, 0.0116, 0.5804], ["Sc", 0.8265, 0.9505, 0.8486], ["Sc", 0.3208, 0.057, 0.7509], ["O", 0.6796, 0.1362, 0.79], ["O", 0.6117, 0.9792, 0.5503], ["Sc", 0.0668, 0.1053, 0.9161], ["Sc", 0.9889, 0.1198, 0.6359], ["Sc", 0.0823, 0.7211, 0.6175], ["Sc", 0.1742, 0.2611, 0.8244], ["Sc", 0.7465, 0.0762, 0.5832], ["Si", 0.3738, 0.8388, 0.6894], ["O", 0.4099, 0.0227, 0.8039], ["Sc", 0.7464, 0.0394, 0.6757], ["Si", 0.2506, 0.5093, 0.8815], ["O", 0.0032, 0.4829, 0.5145], ["Si", 0.6676, 0.6429, 0.5], ["O", 0.6622, 0.2393, 0.5868], ["Sc", 0.9341, 0.4172, 0.7882], ["O", 0.8281, 0.3443, 0.5398], ["Sc", 0.4854, 0.6003, 0.8692], ["Sc", 0.1024, 0.4124, 0.6422], ["O", 0.5641, 0.5577, 0.8147], ["Si", 0.0251, 0.3678, 0.8795], ["O", 0.6182, 0.5391, 0.8957], ["O", 0.1987, 0.5529, 0.9246], ["O", 0.3267, 0.876, 0.9652], ["O", 0.0555, 0.2596, 0.6671], ["Sc", 0.5551, 0.9005, 0.8878], ["O", 0.6782, 0.6345, 0.7461], ["O", 0.9473, 0.7971, 0.9577], ["Si", 0.3082, 0.7461, 0.5727], ["O", 0.9772, 0.9932, 0.8217], ["O", 0.7849, 0.3632, 0.9112], ["O", 0.4864, 0.1108, 0.7367], ["O", 0.7864, 0.8906, 0.7016], ["O", 0.4355, 0.7715, 0.5883], ["O", 0.359, 0.489, 0.5442], ["Si", 0.3203, 0.81, 0.9219], ["Si", 0.5405, 0.2181, 0.7121], ["O", 0.6984, 0.4694, 0.5808], ["O", 0.0889, 0.9881, 0.6517], ["O", 0.584, 0.6089, 0.462], ["O", 0.0796, 0.0829, 0.4796], ["Sc", 0.3461, 0.0502, 0.859], ["Si", 0.9024, 0.6793, 0.8314], ["O", 0.3575, 0.9242, 0.6508], ["O", 0.9055, 0.1897, 0.5874], ["O", 0.1673, 0.9035, 0.807], ["O", 0.6125, 0.8427, 0.7662], ["Sc", 0.1477, 0.5647, 0.7959], ["O", 0.7826, 0.1093, 0.881], ["O", 0.8212, 0.1, 0.5213], ["O", 0.2731, 0.3701, 0.6603], ["O", 0.0447, 0.9893, 0.7407], ["O", 0.2771, 0.2521, 0.5137], ["O", 0.9984, 0.7195, 0.8651], ["O", 0.1636, 0.5903, 0.4799], ["O", 0.5996, 0.3097, 0.8598], ["O", 0.8126, 0.8985, 0.5649], ["Sc", 0.6152, 0.62, 0.5966], ["O", 0.5845, 0.7443, 0.8617], ["Si", 0.8055, 0.8, 0.6006], ["Sc", 0.0553, 0.6658, 0.9248], ["O", 0.4523, 0.281, 0.9479], ["Si", 0.172, 0.6712, 0.6969], ["Sc", 0.3568, 0.4727, 0.6073], ["O", 0.1856, 0.026, 0.883], ["O", 0.1332, 0.1123, 0.9732], ["O", 0.0904, 0.6471, 0.9837], ["O", 0.1508, 0.1226, 0.7866], ["O", 0.4032, 0.3107, 0.5849], ["O", 0.4961, 0.5423, 0.6244], ["Sc", 0.9714, 0.9037, 0.6864], ["Si", 0.4849, 0.0242, 0.5364], ["O", 0.6996, 0.7768, 0.4931], ["O", 0.316, 0.2253, 0.852], ["O", 0.1102, 0.3974, 0.7884], ["O", 0.9751, 0.958, 0.9021], ["Sc", 0.448, 0.2897, 0.8897], ["O", 0.3118, 0.7246, 0.5216], ["O", 0.7523, 0.4055, 0.7877], ["O", 0.652, 0.9634, 0.8383], ["Sc", 0.1055, 0.8838, 0.8634], ["O", 0.3766, 0.4553, 0.8844], ["Si", 0.08, 0.9963, 0.7882], ["Sc", 0.2182, 0.2438, 0.5703], ["Sc", 0.0003, 0.1043, 0.5339], ["O", 0.2591, 0.1803, 0.7106], ["O", 0.6115, 0.0485, 0.631], ["O", 0.0591, 0.235, 0.8729], ["Sc", 0.7459, 0.9402, 0.5083], ["O", 0.2902, 0.1623, 0.6283], ["Sc", 0.4273, 0.5906, 0.5057], ["Sc", 0.6158, 0.4872, 0.7641], ["O", 0.8543, 0.5839, 0.9286], ["O", 0.4039, 0.6968, 0.9266], ["O", 0.4278, 0.4393, 0.4739], ["O", 0.6413, 0.6364, 0.9715], ["O", 0.0002, 0.4241, 0.9234], ["Sc", 0.5666, 0.9984, 0.7815], ["O", 0.1869, 0.7846, 0.9083], ["O", 0.381, 0.8876, 0.8857], ["O", 0.2518, 0.6297, 0.5918], ["Sc", 0.4328, 0.3283, 0.522], ["O", 0.9244, 0.3975, 0.8478], ["Sc", 0.2296, 0.993, 0.6158], ["Sc", 0.7869, 0.1899, 0.9348], ["Sc", 0.8746, 0.5427, 0.5541], ["Sc", 0.6669, 0.7174, 0.8065], ["O", 0.4365, 0.9638, 0.4956], ["Sc", 0.6422, 0.1448, 0.851], ["O", 0.7927, 0.6726, 0.5816], ["O", 0.6593, 0.1602, 0.9767], ["O", 0.911, 0.0984, 0.6937], ["O", 0.128, 0.579, 0.6616], ["O", 0.8232, 0.9959, 0.9583], ["O", 0.3431, 0.9061, 0.7307], ["O", 0.9219, 0.8004, 0.6291], ["O", 0.4902, 0.1616, 0.5351], ["Si", 0.8817, 0.8967, 0.9325], ["Si", 0.6946, 0.349, 0.5579], ["O", 0.0458, 0.2682, 0.5384], ["Si", 0.9404, 0.3113, 0.5669], ["O", 0.0798, 0.771, 0.6879], ["O", 0.568, 0.3325, 0.739], ["O", 0.6237, 0.3345, 0.5151], ["O", 0.1774, 0.6181, 0.742], ["O", 0.8353, 0.7917, 0.8133], ["Si", 0.867, 0.4485, 0.9384], ["Sc", 0.7468, 0.251, 0.7551], ["O", 0.5938, 0.8295, 0.9397], ["Sc", 0.7144, 0.4409, 0.8592], ["O", 0.6483, 0.0534, 0.4691], ["O", 0.4999, 0.0967, 0.8824], ["O", 0.0289, 0.629, 0.5731], ["O", 0.8437, 0.0232, 0.6285], ["O", 0.1809, 0.405, 0.5875], ["Sc", 0.5188, 0.8959, 0.6194], ["Sc", 0.66, 0.7804, 0.7123], ["O", 0.9738, 0.5963, 0.799], ["O", 0.8468, 0.4143, 0.9849], ["O", 0.2071, 0.8355, 0.5875], ["O", 0.8803, 0.9092, 0.4672], ["Sc", 0.1515, 0.539, 0.5442], ["O", 0.257, 0.5987, 0.8436], ["O", 0.2978, 0.7228, 0.685], ["Sc", 0.0351, 0.1752, 0.7228], ["O", 0.5107, 0.8133, 0.6834], ["Sc", 0.7053, 0.6813, 0.9148], ["Sc", 0.4939, 0.1747, 0.6021], ["O", 0.6775, 0.7998, 0.6241], ["O", 0.1517, 0.418, 0.8657], ["O", 0.673, 0.1829, 0.7022]]}, "definitions": "The barrier for holes is the channel's valence edge less the insulator's, and that for electrons is the insulator's conduction edge less the channel's. By our own rule, the glass's valence edge passes over one filled level for every 20 anions, which in oxides usually puts it 0.2 to 0.7 eV under the highest, and with nitrogen can put it further. Its conduction edge passes over up to as many empty levels that are spread over fewer than ten atoms.", "run_times": ["r²SCAN and HSE06 on the channel's crystal in our DFT code (8 atoms): 279 s on 16 vCPUs (AMD EPYC).", "melt, quench and vibrations of the glass with PET-MAD, 6 runs (106 atoms): 912 to 1,011 s each on 4 vCPUs (Intel Xeon).", "r²SCAN relaxation of the glass in our DFT code, 6 runs (106 atoms): 208 to 504 s each on 16 vCPUs (AMD EPYC, Intel Xeon).", "levels of the glass in our DFT code, once with HSE06 and twice with dielectric-dependent PBE0, 6 runs (106 atoms): 251 to 939 s each on 16 vCPUs (AMD EPYC, Intel Xeon).", "melt and quench of the insulator on the channel with PET-MAD, 10 runs (251 atoms): 614 to 1,369 s each on 16 vCPUs (AMD EPYC, Intel Xeon).", "r²SCAN relaxation of the stack in our DFT code, 10 runs (251 atoms): 253 to 1,105 s each on 16 vCPUs (AMD EPYC, Intel Xeon)."]}